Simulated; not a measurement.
{"step": "SiFI3* → SiI3* + F*", "face": "CoSi₂(111)", "about": "Part of a network of reactions for the thermal atomic layer deposition of CoSi2 on itself. In rev-vdW-DF2 it had the lowest surface energy of 18 endings of 9 low-index faces that aren't polar, each in its smallest cell, at chemical potentials midway between those of the film's equilibria with its two neighbouring solids. In rev-vdW-DF2's tests of this slab with Cl, CO and an adatom, a finer k-mesh than the energies' moved an energy of adsorption by up to 0.02 eV (1.6%), a wider cell (where the site was the same) by 0.01 eV (1.2%), and more held layers by 0.09 eV (7.5%), where the percentages are of those energies' mean size.", "method": "Plane-wave PAW DFT in our DFT code. rev-vdW-DF2 made the structures and vibrations, from starts that learned potentials proposed, and r²SCAN+rVV10, optB88-vdW and RPBE are single points on those structures. optB88-vdW is close kin to rev-vdW-DF2, so their agreement shows little, and RPBE has no dispersion, so it binds large fragments too weakly. A star marks what is adsorbed. Each fragment is alone in its cell on a clean face, where a film that grows is crowded and rough. Energies are electronic, with no zero-point energy unless they say so. The slab is Co36Si72, with its lowest 54 atoms held, in a cell of 1.12 nm² by 30 Å, with a dipole correction. Its k-mesh is 2×2 shifted for structures and 3×3 shifted for energies, which are extrapolated from a Gaussian smearing of 0.2 eV. Each energy had a search for lower electronic states. rev-vdW-DF2's also tested for a magnet, and the other methods have spin only where it found one. Wavenumbers are with the slab held still, so by the reduced mass the stretch of a bond to one of its atoms is too low, by up to about half where that atom is much the lighter. Reactants and products are each at their lowest found, and apart, from runs that aren't among those timed here. For a metal complex that any cycle doses, a whole silane, H2, O2, O3 and N2O, that is only among the forms in which it lands from the gas. Free molecules and solids were relaxed in rev-vdW-DF2 too, in cells and meshes of their own, and each method has one cutoff for them and the slab. Atoms count as bonded within 1.22 times the sum of their covalent radii plus 0.1 Å, and hollows of different stacking aren't told apart.", "search": "The learned potential PET-MAD began 36 scans and 80 guesses with the bonds half made, and refined the lowest, which it also tried at 24 other places. Another learned potential climbed from 32 copies of the lowest tops. DFT tried 3 of the lowest paths, and a lower one may exist. Moves between sites and conformers are taken to be faster than the step. One calculator jumped between all these structures, which is the likely cause of any warning on its trajectory's energy.", "known_errors": ["Against 15 barriers of small molecules on Ru, Rh, Ir and NiAl, derived from measurements (three are those of functionals that match molecular beams, one of them RPBE), the mean absolute error was 0.41 eV (46% of the mean size) in rev-vdW-DF2, 0.50 (55%) in r²SCAN+rVV10, 0.35 (39%) in optB88-vdW and 0.16 (18%) in RPBE. On average rev-vdW-DF2 put the 7 from the gas 0.56 eV (77%) too low, the 5 splittings on the surface 0.29 eV (31%) too low and the 3 recombinations 0.28 eV (22%) too high. In rev-vdW-DF2, 29 differences between them of over 0.2 eV (0.87 on average) were 58% off, and 86% had the right sign. So rev-vdW-DF2 missed our pass mark (0.2 eV and 25%, with differences under 50% off and 85% right in sign). RPBE met it. Trends between faces are barely tested. No measured case had a halogen, a precursor or a large ligand, or was on Mo or a silicide.", "A random 162 steps were searched again on PET-MAD alone, about three times as hard and from another seed. In rev-vdW-DF2 its top was over 0.1 eV lower (about 14% of a typical barrier) in 24, and that much higher in 11. Only 10 of the lower ones were converged saddles that lead to the products, and those were at most 0.5 eV lower.", "As a test of the program alone, VASP made r²SCAN+rVV10 single points on the same structures for 1099 steps of smaller fragments without spin. Its barriers differed from our DFT code's by a mean 0.004 eV (0.6% of their mean size), and by at most 0.03."], "outcome": "On the lowest proposed path DFT couldn't converge this step's saddle, so the barrier is only an estimate, which may be too high or too low. The top is no stationary point: DFT relaxed it with its reacting coordinates held where PET-MAD's path was highest, and with springs on any other bond within the adsorbate that was about to part. Its distances from the slab were held too, as a first relaxation slid away from that point or was otherwise unsound. ", "reaction_energy_eV": {"rev-vdW-DF2": -0.77, "r²SCAN+rVV10": -0.92, "optB88-vdW": -0.62, "RPBE": -0.51, "range": "0.41 eV, 58% of their mean size (0.30 eV without RPBE)", "signs": "agree"}, "in_rev-vdW-DF2": {"apart": {"SiFI3*": "no bond to the slab", "F*": "F to 1 Si", "SiI3*": "I to 1 Si (×3); Si to 1 Co and 3 Si"}, "at_the_top": {"bonds_to_the_slab_Å": {"F1–Si(s)": [1.98]}, "own_bonds_Å": {"F1–Si2": 1.73, "Si2–I3": 2.47, "Si2–I4": 2.55, "Si2–I5": 2.49}, "bader_charge_e": -0.33, "bader_charges_e": {"F1": -0.94, "Si2": 1.69, "I3": -0.39, "I4": -0.3, "I5": -0.4}, "work_function_eV": {"clean": 5.15, "with_it": 5.07}, "largest_move_of_a_slab_atom_Å": 0.06, "wavenumbers_cm-1": "131i 8i 10 14 20 41 54 76 82 127 163 237 308 370 500"}}, "notes": ["SiFI3* is taken as it lands from the gas, with no full bond from its Si to the slab. A form with one may be much lower, and may be the one in which it lands on another face.", "Past the top further bonds part, to give SiI2* + F* + I*, so the path doesn't end at the equation's products, and any backward rate follows only from detailed balance.", "In RPBE the reactant lies above the free molecule at this structure, so that method's rates here mean little."], "run_times": ["a search for a fragment's poses with the learned potential PET-MAD (113 atoms): 919 s on 16 vCPUs (AMD EPYC).", "a search for a step's saddles with the learned potential PET-MAD (113 atoms): 5,471 s on 16 vCPUs (AMD EPYC).", "rev-vdW-DF2 search for a saddle and its ends in our DFT code, with the learned potential PET-MAD choosing the steps, 2 runs (113 atoms): 1,049 to 8,081 s each on 16 vCPUs (AMD EPYC).", "rev-vdW-DF2 relaxation of a slab in our DFT code (108 atoms): 32 s on 16 vCPUs (AMD EPYC).", "rev-vdW-DF2 single point on a slab in our DFT code, with a search for lower electronic states, 3 runs (108 to 113 atoms): 27 to 418 s each on 16 vCPUs (AMD EPYC).", "r²SCAN+rVV10 single point on a slab in our DFT code, with a search for lower electronic states, 2 runs (108 to 113 atoms): 159 to 562 s each on 16 vCPUs (AMD EPYC, Intel Xeon).", "optB88-vdW single point on a slab in our DFT code, with a search for lower electronic states, 2 runs (108 to 113 atoms): 43 to 135 s each on 16 vCPUs (AMD EPYC, Intel Xeon).", "RPBE single point on a slab in our DFT code, with a search for lower electronic states, 2 runs (108 to 113 atoms): 38 to 82 s each on 16 vCPUs (AMD EPYC, Intel Xeon).", "searches for saddles and their ends with a learned potential, and not DFT (113 atoms): 17 s on one shared H100.", "rev-vdW-DF2 relaxation of a held top in our DFT code, with the learned potential PET-MAD choosing the steps (113 atoms): 71 s on 16 vCPUs (AMD EPYC).", "rev-vdW-DF2 force constants of an adsorbate by finite differences in our DFT code (113 atoms): 1,445 s on 16 vCPUs (Intel Xeon)."]}